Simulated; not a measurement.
{"formula": "V5Cr4Ir", "space_group": "P4/mmm", "property": "Bader charges", "method": {"name": "r²SCAN, with Bader's analysis of the density", "program": "our DFT code", "known_error": "In our tests on over 100 crystals, our DFT code's and VASP's mean charges of an element differed by 0.01 e in the median, and by about 0.3 e at most, in perchlorates, where our DFT code's match a calculation with all the electrons."}, "notes": ["Sites are numbered by element in the order of the structure's list, and are given only where an element's atoms differ by 0.05 e or more.", "A Bader charge is not an oxidation state: in a salt it's usually smaller, and in an alloy it also counts how the atoms share the space.", "Our own script averages the atoms' charges, and gives any maximum of the density on a bond between two like atoms of a non-metal or metalloid to those atoms.", "Electrons between the atoms, as in an electride, count as an atom's unless the density has a maximum there.", "The values leave out spin–orbit coupling.", "The remaining notes are on the crystal's structure and ground state.", "r²SCAN puts the magnetic metals Cr, Fe and Co too low in energy beside many of their compounds, so one that has been made can seem unstable, most of all where that element is among its competing phases.", "r²SCAN can give a metal moments that are too large, or that the real one lacks, and can choose the wrong order."], "structure": {"cell": {"a": 2.943, "c": 14.824}, "sites": [["V", "1a", 0, 0, 0], ["V", "2g", 0, 0, 0.198], ["V", "2g", 0, 0, 0.391], ["Cr", "2h", 0.5, 0.5, 0.0992], ["Cr", "2h", 0.5, 0.5, 0.298], ["Ir", "1d", 0.5, 0.5, 0.5]], "relaxed_in": "r²SCAN", "starting_structure": "a calculated one from the Alexandria database"}, "values": {"mean_charges_e": {"V": 0.61, "Cr": -0.4, "Ir": -1.42}, "charges_of_unlike_sites_e": {"V1": 0.45, "V2": 0.5, "V3": 0.79, "Cr1": -0.44, "Cr2": -0.36}, "mean_basin_volumes_Å3": {"V": 10.9, "Cr": 13.6, "Ir": 19.4}}, "ground_state": {"method": "r²SCAN", "program": "our DFT code", "energy_above_hull_meV_per_atom": 102, "magnetic_order": "ferrimagnetic"}, "run_times": {"this_property": ["Our DFT code, r²SCAN single point with Bader charges (10 atoms, 676 k-points, spin-polarised): 2.8 min on 4 vCPUs (Intel Xeon)."]}}